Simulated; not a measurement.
{"formula": "Sr2Rh2ZnGa", "space_group": "Ibam", "property": "electric field gradients and quadrupole couplings", "method": {"name": "r²SCAN", "program": "dft", "known_error": "In our tests on 74 crystals, 83 quadrupole couplings of various elements lay typically 10% from the measured ones, and within 25% four times in five, though small ones can be far off."}, "notes": ["The gradients are for atoms at rest. Vzz is the tensor's principal value of largest size. A coupling is the size of eQVzz/h, for the isotope's tabulated quadrupole moment Q (Stone, IAEA, INDC(NDS)-0833, 2021)."], "caution": "Some of these results are doubtful; see the notes after them.", "structure": {"cell": {"a": 6.169, "b": 14.284, "c": 6.181}, "sites": [["Sr", "8j", 0.2478, 0.1669, 0], ["Rh", "8j", 0.2405, 0.4103, 0], ["Zn", "4a", 0, 0, 0.25], ["Ga", "4b", 0.5, 0, 0.25]], "relaxed_in": "r²SCAN", "starting_structure": "a calculated one from the Alexandria database"}, "values": {"sites": {"Sr": {"Vzz_1e21_V_per_m2": -0.33, "asymmetry": 0.39, "isotope": "87Sr", "quadrupole_coupling_size_MHz": 2.42, "highest_NQR_line_MHz": 0.398}, "Rh": {"Vzz_1e21_V_per_m2": -1.95, "asymmetry": 0.21}, "Zn": {"Vzz_1e21_V_per_m2": 1.12, "asymmetry": 0.11, "isotope": "67Zn", "quadrupole_coupling_size_MHz": 3.32, "highest_NQR_line_MHz": 0.992}, "Ga": {"Vzz_1e21_V_per_m2": -0.69, "asymmetry": 0.25, "Vzz_axis": "along b", "isotope": "69Ga", "quadrupole_coupling_size_MHz": 2.86, "highest_NQR_line_MHz": 1.45}}}, "ground_state": {"method": "r²SCAN", "program": "dft", "energy_above_hull_meV_per_atom": 89, "magnetic_order": "none"}, "notes_on_the_results": {"notes": ["By Löwdin's projections, Ga's p orbital along the axis of Vzz holds 0.74 electrons, and the two across it 0.68 each on average. These counts move charge from anions to cations, so they compare only between sites with like neighbours, and to about 0.03 electron. In our tests an imbalance of under 0.2 electron followed the gradient poorly.", "At Sr, Rh and Zn, a coarser mesh of k-points may change the gradient by up to a quarter, or by 0.04 × 10²¹ V/m² where it is small."]}, "run_times": {"this_property": ["r²SCAN single point with electric field gradients, 2 runs (12 atoms): 9 s (320 k-points) and 14 s (864 k-points) on 16 vCPUs (AMD EPYC).", "r²SCAN single point (12 atoms, 320 k-points): 23 s on 16 vCPUs (Intel Xeon).", "Together these used 12 vCPU-minutes."]}}